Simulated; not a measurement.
{"formula": "Li2NiSnO4", "space_group": "I-4m2", "property": "relaxed structure and formation energy", "method": {"name": "r²SCAN+U (U = 2.4 eV on Ni)", "program": "dft", "known_error": "On oxides and halides with a U in our tests, it missed measured formation enthalpies by 0.03 eV per atom and volumes by 1% on average. Its competing phases and elements may have used any of our builds. Put on one zero, their energies agreed within 0.13 meV per atom in nine of ten, but about one magnetic run in fifty ended in another state."}, "notes": ["A learned potential took the relaxation's first steps, and DFT finished it. No distortion of lower symmetry was looked for, except any that an order of spins or orbitals brings, so the crystal may be unstable against one.", "The values with spin–orbit coupling rest on a further run, with no atom moved and the spins started along c. All the others leave it out.", "The hull is built from a list of measured and predicted phases of these elements, in the same method. Most of those were relaxed by a learned potential and then loosely by DFT, which in a few left the potential's cell as it was.", "The energies of the metals with a U, and of O₂, F₂ and Cl₂, each have a shift that is fitted to measured formation enthalpies.", "A label such as Li1 counts that element's sites, in the structure's order.", "The formation energy is relative to bcc Li, Ni's fitted energy, grey Sn and O₂'s fitted energy.", "The relaxed crystal is itself among the listed phases, one from the Materials Project.", "Its gap is called direct or indirect in the zone of the magnetic cell, which is twice as large as the crystal's primitive cell and folds its bands.", "In our tests on oxides of divalent Mn or Ni, the gap in r²SCAN with a U was mostly too narrow, by up to 1.8 eV.", "r²SCAN+U can choose the wrong magnetic order, or give one to a crystal that really has none."], "structure": {"cell": {"a": 4.183, "c": 8.715}, "sites": [["Li", "2a", 0, 0, 0], ["Li", "2c", 0, 0.5, 0.25], ["Ni", "2b", 0, 0, 0.5], ["Sn", "2d", 0, 0.5, 0.75], ["O", "4e", 0, 0, 0.2602], ["O", "4f", 0, 0.5, 0.5186]], "relaxed_in": "r²SCAN+U (U = 2.4 eV on Ni)", "before_relaxation": {"source": "a calculated one from the Alexandria database", "space_group": "I-4m2", "cell": {"a": 4.239, "c": 8.867}, "sites": [["Li", "2a", 0, 0, 0], ["Li", "2c", 0, 0.5, 0.25], ["Ni", "2b", 0, 0, 0.5], ["Sn", "2d", 0, 0.5, 0.75], ["O", "4e", 0, 0, 0.262], ["O", "4f", 0, 0.5, 0.5202]]}}, "values": {"formation_energy_eV_per_atom": -1.898, "energy_above_hull_meV_per_atom": 12, "band_gap_eV": 2.66, "gap_is_direct": false, "least_direct_gap_eV": 2.95, "density_g_per_cm3": 5.56, "volume_Å3_per_atom": 9.53, "magnetic_order": "antiferromagnetic", "kind_of_order_is_decided_in_this_method": true, "net_moment_μB_per_formula_unit": 0.0, "formation_energy_with_spin_orbit_eV_per_atom": -1.895, "band_gap_with_spin_orbit_eV": 2.65, "dimensions_of_bonding": 3, "is_polar": false, "nearest_neighbours_Å": {"Sn–O": 2.02, "Li–O": 2.09, "Ni–O": 2.09}, "neighbours": {"Li1": "6 O (4 at 2.10 and 2 at 2.27 Å) [LiO₆ octahedron, angles 86 to 94°]", "Li2": "6 O (4 at 2.09 and 2 at 2.34 Å) [LiO₆ octahedron, uneven bonds]", "Ni": "6 O (2 at 2.09 and 4 at 2.10 Å) [NiO₆ octahedron, angles 86 to 94°]", "Sn": "6 O (2 at 2.02 and 4 at 2.09 Å) [SnO₆ octahedron]", "O1": "1 Ni at 2.09 Å, 3 Li (2 at 2.09 and 1 at 2.27 Å) and 2 Sn at 2.09 Å", "O2": "1 Sn at 2.02 Å, 3 Li (2 at 2.10 and 1 at 2.34 Å) and 2 Ni at 2.10 Å"}, "shortest_distances_of_other_pairs_Å": {"Li–Ni": 2.96, "Li–Sn": 2.96, "Li–Li": 3.02, "Ni–Sn": 3.02}, "lowest_mixture_of_other_formulas": [{"formula": "Li2SnO3", "space_group": "C2/c", "share_of_atoms": 0.75, "formation_energy_eV_per_atom": -2.135}, {"formula": "NiO", "space_group": "Fm-3m", "share_of_atoms": 0.25, "formation_energy_eV_per_atom": -1.234, "structure_is_from": "the Materials Project"}], "energy_above_that_mixture_meV_per_atom": 12}, "notes_on_the_results": {"notes": ["Through its 6 O, Li1 shares edges with 4 Li, 4 Ni and 4 Sn, and corners with 4 Li (Li–O–Li 171°) and 2 Ni. Through its 6 O, Li2 shares edges with 4 Li, 4 Ni and 4 Sn, and corners with 4 Li (Li–O–Li 175°) and 2 Sn. Through its 6 O, Ni shares edges with 8 Li and 4 Sn, and corners with 2 Li and 4 Ni (Ni–O–Ni 171°). Through its 6 O, Sn shares edges with 8 Li and 4 Ni, and corners with 2 Li and 4 Sn (Sn–O–Sn 175°).", "Another structure of this formula, one from the Materials Project in space group P2/m, lies 9 meV per atom above the crystal.", "Occupations of the d shells' natural orbitals, out of 1 for each spin, with U = 2.4 eV on Ni: Ni, majority 1.00 × 4, 0.99 and minority 1.00 × 3, 0.16, 0.15."]}, "run_times": {"relaxation_and_ground_state": ["The learned potential PET-OMat, first guess at the structure, which DFT may not use (8 atoms): 9 s on 4 vCPUs (AMD EPYC).", "r²SCAN+U single point, 8 runs: from 4 s (8 atoms, 75 k-points, light settings) to 20 s (8 atoms, 600 k-points, spin-polarised) on 4 vCPUs (Intel Xeon), summing to 92 s.", "r²SCAN+U single point (16 atoms, 7×7×7 k-mesh, spin-polarised): 12 s on 16 vCPUs (Intel Xeon).", "r²SCAN+U relaxation (8 atoms, 128 k-points, spin-polarised, 6 steps): 19 s on 4 vCPUs (Intel Xeon).", "r²SCAN+U relaxation (16 atoms, 60 k-points, spin-polarised, 5 steps): 15 s on 16 vCPUs (Intel Xeon).", "r²SCAN+U single point with band energies, 2 runs (16 atoms, 7×7×7 k-mesh, spin-polarised): 17 s (bands at 12 k-points) and 41 s (bands at 77 k-points) on 16 vCPUs (Intel Xeon).", "r²SCAN+U single point with band energies (16 atoms, 48 k-points, bands at 11 k-points, spin-polarised): 23 s on 4 vCPUs (Intel Xeon).", "r²SCAN+U+SOC single point with band energies (16 atoms, 48 k-points, bands at 11 k-points): 18 s on 16 vCPUs (Intel Xeon).", "Together these used 37 vCPU-minutes."]}}